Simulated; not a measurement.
{"formula": "Ba5Ru2O9(O2)", "space_group": "C2/c", "property": "Bader charges", "method": {"name": "r²SCAN, with Bader's analysis of the density", "program": "our DFT code", "known_error": "In our tests on over 100 crystals, our DFT code's and VASP's mean charges of an element differed by 0.01 e in the median, and by about 0.3 e at most, in perchlorates, where our DFT code's match a calculation with all the electrons."}, "notes": ["Sites are numbered by element in the order of the structure's list, and are given only where an element's atoms differ by 0.05 e or more.", "A Bader charge is not an oxidation state: in a salt it's usually smaller, and in an alloy it also counts how the atoms share the space.", "Our own script averages the atoms' charges, and gives any maximum of the density on a bond between two like atoms of a non-metal or metalloid to those atoms.", "The remaining notes are on the crystal's structure and ground state.", "r²SCAN can choose the wrong magnetic order, or give one to a crystal that really has none."], "caution": "The crystal's structure or ground state is in some doubt; see the notes after the results.", "values": {"mean_charges_e": {"Ba": 1.6, "Ru": 2.02, "O": -1.09}, "charges_of_unlike_sites_e": {"O1": -1.2, "O2": -1.14, "O3": -0.78, "O4": -1.17, "O5": -1.19, "O6": -1.14}, "mean_basin_volumes_Å3": {"Ba": 22.5, "Ru": 9.8, "O": 13.4}}, "structure": {"cell": {"a": 5.982, "b": 10.311, "c": 18.093, "beta": 91}, "sites": [["Ba", "4e", 0, 0.1645, 0.25], ["Ba", "8f", -0.001, 0.4995, 0.3613], ["Ba", "8f", 0.0061, 0.165, 0.4833], ["Ru", "8f", 0.0051, 0.1677, 0.6739], ["O", "4e", 0, 0.6837, 0.25], ["O", "8f", 0.0091, 0.011, 0.6206], ["O", "8f", 0.1073, 0.4637, 0.5001], ["O", "8f", 0.2209, 0.2435, 0.8872], ["O", "8f", 0.2214, 0.0955, 0.7526], ["O", "8f", 0.2413, 0.2445, 0.6219]], "relaxed_in": "r²SCAN", "starting_structure": "a calculated one from the Alexandria database"}, "ground_state": {"method": "r²SCAN", "program": "our DFT code", "energy_above_hull_meV_per_atom": 0, "magnetic_order": "antiferromagnetic"}, "notes_on_the_results": {"notes": ["The remaining notes are on the crystal's structure and ground state.", "Against the structure on which the magnetic orders were first compared, the lowest one's relaxation strains the crystal by up to 1.6% and shifts atoms by up to 0.11 Å.", "Without a U, the gap in r²SCAN of a compound with moments on an open d shell can be several times too narrow.", "The ground state leaves out spin–orbit coupling, which is strong on Ru, and can change or remove the moments, and with them the order and any gap."]}, "run_times": {"this_property": ["Our DFT code, r²SCAN single point with Bader charges (72 atoms, 32 k-points, spin-polarised): 3.2 min on 16 vCPUs (AMD EPYC)."]}}